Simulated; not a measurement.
{"formula": "Fr3BAs2", "space_group": "C2/c", "property": "electric field gradients and quadrupole couplings", "method": {"name": "r²SCAN+rVV10", "program": "dft", "known_error": "In our tests on 74 crystals, 83 quadrupole couplings of various elements lay typically 10% from the measured ones, and within 25% four times in five, though small ones can be far off."}, "notes": ["The gradients are for atoms at rest. Vzz is the tensor's principal value of largest size. A coupling is the size of eQVzz/h, for the isotope's tabulated quadrupole moment Q (Stone, IAEA, INDC(NDS)-0833, 2021). A site's number counts its element's sites in the structure's order.", "We haven't compared a gradient at Fr1 and Fr2 with measurement, so the known error doesn't cover it.", "The values leave out spin–orbit coupling.", "The remaining notes are on the crystal's structure and ground state.", "Nearly all the compounds of Fr from which the hull is built are copies of like elements' compounds, so a missing competing phase is likelier than usual.", "The gap in r²SCAN+rVV10 is typically 20 to 30% too narrow, by our tests."], "values": {"sites": {"Fr1": {"Vzz_1e21_V_per_m2": 10.8, "asymmetry": 0.58}, "Fr2": {"Vzz_1e21_V_per_m2": 15.0, "asymmetry": 0.47}, "B": {"Vzz_1e21_V_per_m2": -2.59, "asymmetry": 0.01, "isotope": "11B", "quadrupole_coupling_size_MHz": 2.55, "highest_NQR_line_MHz": 1.27}, "As": {"Vzz_1e21_V_per_m2": -3.05, "asymmetry": 0.53, "Vzz_axis": "at 16° to its shortest bond (to B)", "isotope": "75As", "quadrupole_coupling_size_MHz": 22.9, "highest_NQR_line_MHz": 12.0}}}, "structure": {"cell": {"a": 10.145, "b": 9.964, "c": 10.156, "beta": 109.69}, "sites": [["Fr", "4e", 0, 0.1595, 0.25], ["Fr", "8f", 0.1998, 0.4486, 0.9818], ["B", "4e", 0, 0.7904, 0.25], ["As", "8f", 0.1221, 0.2123, 0.6472]], "relaxed_in": "r²SCAN+rVV10", "starting_structure": "a guess, made by putting other elements into another crystal's structure, with its cell estimated from like compounds, by learned potentials and a fit to DFT's volumes"}, "ground_state": {"method": "r²SCAN+rVV10", "program": "dft", "energy_above_hull_meV_per_atom": 0, "magnetic_order": "none"}, "notes_on_the_results": {"notes": ["By Löwdin's projections, As's p orbital along the axis of Vzz holds 1.25 electrons, and the two across it 1.46 each on average. These counts move charge from anions to cations, so they compare only between sites with like neighbours, and to about 0.03 electron. In our tests such counts followed large changes of a gradient, but not always those of about 10%."]}, "run_times": {"this_property": ["r²SCAN+rVV10 single point with electric field gradients (12 atoms, 96 k-points): 15 s on 16 vCPUs (Intel Xeon).", "r²SCAN+rVV10 single point (12 atoms, 96 k-points): 30 s on 16 vCPUs (Intel Xeon).", "Together these used 12 vCPU-minutes."]}}